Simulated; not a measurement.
{"formula": "Y8As3PS3", "space_group": "R-3m", "property": "Bader charges", "method": {"name": "r²SCAN, with Bader's analysis of the density", "program": "our DFT code", "known_error": "In our tests on over 100 crystals, our DFT code's and VASP's mean charges of an element differed by 0.01 e in the median, and by about 0.3 e at most, in perchlorates, where our DFT code's match a calculation with all the electrons."}, "notes": ["Sites are numbered by element in the order of the structure's list, and are given only where an element's atoms differ by 0.05 e or more.", "A Bader charge is not an oxidation state: in a salt it's usually smaller, and in an alloy it also counts how the atoms share the space.", "Our own script averages the atoms' charges, and gives any maximum of the density on a bond between two like atoms of a non-metal or metalloid to those atoms.", "Electrons between the atoms, as in an electride, count as an atom's unless the density has a maximum there."], "structure": {"cell": {"a": 7.983, "c": 19.649}, "sites": [["Y", "6c", 0, 0, 0.25], ["Y", "18h", 0.1642, 0.8358, 0.081], ["As", "9d", 0.5, 0, 0.5], ["P", "3a", 0, 0, 0], ["S", "9e", 0.5, 0, 0]], "relaxed_in": "r²SCAN", "starting_structure": "a calculated one from the Alexandria database"}, "values": {"mean_charges_e": {"Y": 1.63, "As": -2.0, "P": -2.03, "S": -1.67}, "charges_of_unlike_sites_e": {"Y1": 1.8, "Y2": 1.57}, "mean_basin_volumes_Å3": {"Y": 18.2, "As": 33.2, "P": 29.9, "S": 28.7}}, "ground_state": {"method": "r²SCAN", "program": "our DFT code", "energy_above_hull_meV_per_atom": 28, "magnetic_order": "none"}, "run_times": {"this_property": ["Our DFT code, r²SCAN single point with Bader charges (15 atoms, 320 k-points): 11 s on 16 vCPUs (AMD EPYC)."]}}